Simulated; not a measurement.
{"material": "amorphous Hf₅₇Si₂₄Zr₁₃Al₆ oxide", "family": "amorphous high-κ oxides", "design": {"base": "Hf", "second": "Si", "second_percent": 24, "third": "Zr", "third_percent": 13, "fourth": "Al", "fourth_percent": 6, "nitrogen": 0}, "nominal_atomic_percent": {"Al": 2.02, "Hf": 19.19, "O": 66.33, "Si": 8.08, "Zr": 4.38}, "method": "One cell of this glass, which learned potentials quenched from the melt and DFT then relaxed. One cell's values scatter about the glass's. Springs kept the hot anions from pairing. So fast a quench leaves more disorder than a real glass has, and the composition may really crystallise or unmix. VASP then calculated the cells in r²SCAN+rVV10 at one k-point, without spin. A cell counts as relaxed if no force is over 0.15 eV/Å. A learned potential proposes how the ions follow a strain or a field, and directions in which it slides are pinned. That can leave one cell's modulus a fifth too high. The moduli are Voigt's averages, an upper bound. Neighbours are counted within 1.32 times the cation's usual distance to its three nearest anions, and their means are over the cations. The mean bond length averages each kind of bond's median. The formation energy is from the elements' crystals and molecules, whose runs had their own cutoff and k-meshes, with no correction. The electrons' responses are plain r²SCAN's. The spectrum is of independent electrons on a finer mesh, with the empty bands raised by HSE06's shift. Tauc's line is fitted where α is 30,000 to 200,000 per cm, and no gap is given where it ends well below the cells' lowest transitions. The index is at 633 nm, from ε∞ in a finite field, with that spectrum's dispersion.", "check_against_measurements": {"summary": "Against measurements on dense films and bulk glasses of oxides and oxynitrides, this method's mean error, and its root-mean-square error in a change, were: density 1% low and 5% (45 cases); Young's modulus 18% low and 21% (29 cases); index 1% high and 3% (34 cases); dielectric constant κ 3% low and 37% (76 cases); Tauc gap 13% low and 23% (31 cases, and 1 with no value). Over amorphous materials of all sorts, they were 1% high and 2% for 50 bond lengths, and 1% high and 13% for 53 coordination numbers. No formation energy or thermal conductivity was compared.", "properties": {"density": {"bar": "met", "least_change_taken_as_resolved": "12%"}, "Young's modulus": {"bar": "missed, with an error in a change of 21% (23% among films), against a bar of 11% and 64% for predicting no change", "least_change_taken_as_resolved": "26%"}, "refractive index": {"bar": "missed, with an error in a change of 4.1% among films, against a bar of 3.5% and 19% for predicting no change", "least_change_taken_as_resolved": "7%"}, "dielectric constant κ": {"bar": "missed, with an error in a change of 37% (45% among films), against a bar of 15% and 90% for predicting no change", "least_change_taken_as_resolved": "57%"}, "Tauc gap": {"bar": "missed, with an error in a change of 23%, against a bar of 9% and 39% for predicting no change", "least_change_taken_as_resolved": "26%"}, "mean bond length": {"bar": "missed, with an error in a change of 2.7% among films, against a bar of 2% and 22% for predicting no change", "least_change_taken_as_resolved": "4%"}, "mean coordination number": {"bar": "missed, with an error in a change of 13% (15% among films), against a bar of 10% and 69% for predicting no change", "least_change_taken_as_resolved": "17%"}}}, "atoms_in_the_cell": {"Al": 2, "Hf": 19, "O": 65, "Si": 8, "Zr": 4}, "density_g_per_cm3": 6.549, "mean_coordination": 5.576, "mean_bond_length_angstrom": 2.012, "formation_energy_ev_per_atom": -3.456, "failures": ["It gave no elastic constants. They came out unstable, which this method's noise can cause."], "structure_from_the_learned_potential": {"cubic_cell_side_angstrom": 10.907, "positions_angstrom": {"Al": [[8.772, 9.697, 7.532], [0.78, 9.484, 6.952]], "Hf": [[10.085, 7.74, 9.341], [4.812, 2.172, 4.865], [7.183, 8.822, 2.599], [1.648, 7.019, 4.888], [4.147, 9.64, 3.915], [2.068, 6.587, 8.225], [8.638, 2.861, 0.059], [3.02, 0.908, 1.609], [2.468, 4.215, 2.614], [1.687, 9.097, 10.469], [3.101, 7.031, 1.719], [9.564, 9.754, 4.28], [7.413, 4.123, 5.328], [3.9, 1.072, 9.526], [4.636, 7.997, 9.775], [3.677, 4.524, 10.173], [0.887, 2.839, 9.28], [7.334, 6.544, 7.816], [8.385, 1.639, 3.288]], "O": [[5.263, 8.555, 5.572], [8.854, 7.921, 7.573], [2.566, 5.606, 6.201], [7.786, 10.627, 3.341], [10.743, 9.767, 0.11], [1.33, 8.04, 1.389], [7.463, 2.759, 9.289], [1.076, 7.18, 9.897], [3.915, 6.199, 8.974], [1.981, 2.444, 1.95], [8.93, 0.874, 0.335], [2.974, 8.496, 8.802], [2.674, 2.672, 10.366], [2.529, 0.065, 10.741], [6.35, 5.025, 8.612], [7.12, 2.222, 1.642], [4.832, 2.953, 9.068], [8.938, 9.886, 9.277], [5.995, 7.994, 8.14], [5.387, 9.678, 2.433], [5.091, 3.8, 0.952], [2.113, 1.345, 8.318], [6.136, 3.216, 6.741], [7.77, 4.829, 0.665], [4.84, 1.222, 0.484], [6.672, 6.22, 5.841], [10.29, 3.638, 10.281], [10.067, 9.942, 6.312], [8.689, 4.952, 6.876], [3.116, 7.906, 3.769], [8.154, 6.747, 9.668], [7.301, 10.447, 7.003], [9.135, 3.398, 4.525], [10.718, 6.119, 8.121], [7.765, 8.426, 4.654], [6.694, 4.652, 3.609], [3.408, 3.693, 4.349], [2.688, 10.639, 3.087], [2.498, 5.213, 0.78], [9.782, 5.511, 2.917], [0.428, 9.248, 8.625], [6.007, 7.265, 3.41], [7.276, 7.245, 1.216], [4.272, 0.667, 7.492], [0.234, 3.601, 7.241], [1.477, 7.902, 6.643], [10.687, 1.103, 9.396], [9.806, 6.84, 0.44], [0.739, 3.695, 3.823], [4.68, 1.909, 2.816], [5.035, 10.108, 9.316], [3.536, 8.603, 0.472], [0.153, 8.241, 4.199], [4.115, 5.551, 2.746], [9.581, 2.973, 2.123], [2.057, 4.58, 8.869], [4.774, 0.227, 5.146], [4.824, 6.466, 0.406], [6.84, 2.226, 4.556], [10.036, 0.673, 3.912], [9.253, 8.722, 2.465], [1.501, 6.037, 3.041], [0.118, 5.491, 5.568], [2.052, 10.479, 6.298], [2.828, 2.115, 5.953]], "Si": [[8.273, 6.316, 0.311], [10.094, 3.99, 3.303], [6.268, 3.427, 8.413], [6.403, 7.551, 4.96], [10.32, 5.05, 6.969], [5.541, 2.32, 1.46], [9.856, 10.901, 10.231], [2.733, 0.85, 6.928]], "Zr": [[5.513, 9.9, 7.261], [1.728, 3.891, 5.66], [5.966, 5.546, 1.984], [10.657, 7.263, 2.321]]}}, "structure_relaxed_by_dft": {"cubic_cell_side_angstrom": 10.876, "positions_angstrom": {"Al": [[8.741, 9.681, 7.517], [0.769, 9.463, 6.922]], "Hf": [[10.055, 7.729, 9.322], [4.807, 2.181, 4.872], [7.159, 8.801, 2.568], [1.64, 7.003, 4.865], [4.127, 9.623, 3.93], [2.071, 6.58, 8.188], [8.65, 2.835, 0.048], [3.014, 0.894, 1.631], [2.471, 4.21, 2.588], [1.686, 9.08, 10.434], [3.111, 7.027, 1.719], [9.526, 9.723, 4.264], [7.399, 4.099, 5.308], [3.874, 1.06, 9.514], [4.633, 7.988, 9.752], [3.677, 4.506, 10.13], [0.879, 2.85, 9.246], [7.317, 6.517, 7.783], [8.362, 1.626, 3.248]], "O": [[5.232, 8.517, 5.555], [8.823, 7.906, 7.552], [2.572, 5.605, 6.176], [7.75, 10.595, 3.341], [10.687, 9.697, 0.108], [1.342, 8.027, 1.381], [7.467, 2.729, 9.243], [1.08, 7.167, 9.859], [3.91, 6.194, 8.961], [1.976, 2.436, 1.937], [8.878, 0.832, 0.428], [2.975, 8.495, 8.759], [2.66, 2.672, 10.329], [2.501, 0.078, 10.726], [6.322, 5.002, 8.589], [7.1, 2.236, 1.624], [4.825, 2.921, 9.047], [8.884, 9.853, 9.269], [5.98, 7.968, 8.11], [5.353, 9.668, 2.437], [5.057, 3.79, 0.936], [2.053, 1.307, 8.303], [6.102, 3.192, 6.716], [7.771, 4.772, 0.64], [4.824, 1.208, 0.481], [6.649, 6.187, 5.81], [10.279, 3.688, 10.259], [10.03, 9.918, 6.296], [8.66, 4.936, 6.857], [3.11, 7.886, 3.753], [8.145, 6.701, 9.627], [7.276, 10.424, 6.973], [9.118, 3.388, 4.503], [10.699, 6.111, 8.091], [7.732, 8.402, 4.635], [6.685, 4.622, 3.586], [3.399, 3.688, 4.343], [2.657, 10.61, 3.119], [2.507, 5.21, 0.759], [9.754, 5.508, 2.91], [0.427, 9.246, 8.599], [5.983, 7.247, 3.377], [7.288, 7.192, 1.213], [4.233, 0.64, 7.502], [0.211, 3.578, 7.231], [1.474, 7.888, 6.62], [10.578, 1.144, 9.437], [9.802, 6.803, 0.429], [0.75, 3.696, 3.803], [4.667, 1.91, 2.816], [5.044, 10.074, 9.311], [3.528, 8.603, 0.466], [0.148, 8.221, 4.182], [4.113, 5.528, 2.741], [9.575, 2.967, 2.097], [2.068, 4.562, 8.807], [4.762, 0.236, 5.159], [4.835, 6.483, 0.421], [6.834, 2.208, 4.539], [10.007, 0.679, 3.905], [9.219, 8.708, 2.444], [1.513, 6.027, 3.018], [0.128, 5.473, 5.553], [2.039, 10.45, 6.244], [2.848, 2.13, 5.977]], "Si": [[8.274, 6.264, 0.298], [10.074, 3.982, 3.287], [6.255, 3.401, 8.388], [6.374, 7.518, 4.932], [10.289, 5.033, 6.955], [5.519, 2.312, 1.452], [9.789, 10.858, 10.247], [2.71, 0.841, 6.916]], "Zr": [[5.49, 9.865, 7.242], [1.736, 3.886, 5.65], [5.959, 5.522, 1.969], [10.632, 7.253, 2.301]]}}, "run_times": ["melt and quench on the learned potential PET-MAD-S 1.6 (with VASP's single points, to correct its pressure), 6 runs (98 to 101 atoms): 5,400 to 6,821 s each on 4 vCPUs (AMD EPYC).", "r²SCAN+rVV10 relaxation in VASP, 6 runs (98 to 101 atoms): 263 to 671 s each on 16 vCPUs (AMD EPYC, Intel Xeon).", "r²SCAN response to a field in VASP, 4 runs (98 to 101 atoms): 1,091 to 2,741 s each on 16 vCPUs (AMD EPYC, Intel Xeon).", "r²SCAN+rVV10 force constants in VASP, 4 runs (98 to 101 atoms): 597 to 718 s each on 16 vCPUs (AMD EPYC).", "r²SCAN+rVV10 elastic constants in VASP, 5 runs (98 to 101 atoms): 956 to 1,855 s each on 16 vCPUs (AMD EPYC).", "HSE06 levels in VASP, 4 runs (98 to 101 atoms): 223 to 368 s each on 16 vCPUs (AMD EPYC).", "r²SCAN optical spectrum in VASP, 4 runs (98 to 101 atoms): 512 to 1,200 s each on 16 vCPUs (AMD EPYC, Intel Xeon).", "r²SCAN+rVV10 elastic constants in VASP, with no result: 903 s on 16 vCPUs (Intel Xeon)."]}